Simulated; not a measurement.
{"formula": "MgZnS2", "space_group": "Pmc2_1", "property": "relaxed structure and formation energy", "method": {"name": "r²SCAN", "program": "dft", "known_error": "On compounds other than oxides and halides in our tests, it missed measured formation enthalpies by 0.06 eV per atom and volumes by 1.6% on average. Its competing phases and elements may have used any of our builds. Put on one zero, their energies agreed within 0.13 meV per atom in nine of ten, but about one magnetic run in fifty ended in another state."}, "notes": ["A learned potential took the relaxation's first steps, and DFT finished it. No distortion of lower symmetry was looked for, except any that an order of spins or orbitals brings, so the crystal may be unstable against one.", "The hull is built from a list of measured and predicted phases of these elements, in the same method. Most of those were relaxed by a learned potential and then loosely by DFT, which in a few left the potential's cell as it was.", "A label such as S1 counts that element's sites, in the structure's order.", "The formation energy is relative to hcp Mg, hcp Zn and orthorhombic S₈.", "The gap in r²SCAN is typically 20 to 30% too narrow, by our tests."], "caution": "Some of these results are doubtful; see the notes after them.", "values": {"formation_energy_eV_per_atom": -1.304, "energy_above_hull_meV_per_atom": 26, "cohesive_energy_eV_per_atom": 3.58, "band_gap_eV": 3.31, "gap_is_direct": true, "least_direct_gap_eV": 3.31, "density_g_per_cm3": 3.02, "volume_Å3_per_atom": 21.13, "magnetic_order": "none", "dimensions_of_bonding": 3, "is_polar": true, "nearest_neighbours_Å": {"Zn–S": 2.34, "Mg–S": 2.43}, "neighbours": {"Mg": "4 S (2 at 2.43 and 2 at 2.45 Å) [MgS₄ tetrahedron]", "Zn": "4 S (2 at 2.34 and 2 at 2.36 Å) [ZnS₄ tetrahedron]", "S1": "2 Zn at 2.36 Å and 2 Mg at 2.45 Å", "S2": "2 Zn at 2.34 Å and 2 Mg at 2.43 Å"}, "shortest_distances_of_other_pairs_Å": {"Mg–Zn": 3.88, "Zn–Zn": 3.89, "Mg–Mg": 3.91}, "lowest_mixture_of_other_formulas": [{"formula": "MgS", "space_group": "Fm-3m", "share_of_atoms": 0.5, "formation_energy_eV_per_atom": -1.677, "structure_is_from": "the Materials Project"}, {"formula": "ZnS", "space_group": "F-43m", "share_of_atoms": 0.5, "formation_energy_eV_per_atom": -0.982, "structure_is_from": "the Materials Project"}], "energy_above_that_mixture_meV_per_atom": 26}, "structure": {"cell": {"a": 3.906, "b": 6.795, "c": 6.368}, "sites": [["Mg", "2a", 0, 0.1708, 0], ["Zn", "2b", 0.5, 0.336, 0.5], ["S", "2a", 0, 0.1737, 0.3853], ["S", "2b", 0.5, 0.3434, 0.8679]], "relaxed_in": "r²SCAN", "before_relaxation": {"source": "a calculated one from the Alexandria database", "space_group": "Pmc2_1", "cell": {"a": 3.943, "b": 6.846, "c": 6.415}, "sites": [["Mg", "2a", 0, 0.1711, 0], ["Zn", "2b", 0.5, 0.3357, 0.5], ["S", "2a", 0, 0.173, 0.3851], ["S", "2b", 0.5, 0.3427, 0.8687]]}}, "notes_on_the_results": {"notes": ["Through its 4 S, Mg shares corners with 4 Mg (Mg–S–Mg 107°) and 8 Zn. Through its 4 S, Zn shares corners with 8 Mg and 4 Zn (Zn–S–Zn 112°).", "Another structure of this formula, one from the Materials Project in space group P-4m2, lies 5 meV per atom above the crystal, which counts as a tie, and has nearly the same volume.", "No moments survive from a start with parallel spins.", "The band gap is direct, at Γ."]}, "run_times": {"relaxation_and_ground_state": ["The learned potential PET-MAD, first guess at the structure, which DFT may not use (8 atoms): 10 s on 4 vCPUs (AMD EPYC).", "r²SCAN single point, 2 runs (8 atoms): 12 s (224 k-points) and 13 s (54 k-points, spin-polarised) on 4 vCPUs (AMD EPYC).", "r²SCAN relaxation (8 atoms, 54 k-points, 3 steps): 9 s on 4 vCPUs (AMD EPYC).", "r²SCAN single point with band energies, 2 runs (8 atoms, 54 k-points): 7 s (bands at 4 k-points) and 19 s (bands at 87 k-points) on 4 vCPUs (AMD EPYC).", "Together these used 4.7 vCPU-minutes."]}}